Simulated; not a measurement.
{"formula": "GeSb2Te4", "space_group": "R-3m", "property": "vacancy", "of": {"defect": "Te vacancy", "site": ["Te", "6c", 0, 0, 0.1302], "charge": 0}, "method": {"name": "r²SCAN+rVV10 supercell, relaxed in a fixed cell", "program": "dft", "known_error": "In 25 pure metals the vacancy's energy was 0.3 eV from the measured one on average and up to 1.1 eV off, and five vacancies other than O's in compounds with a gap were 0.2 to 1.1 eV too low; no alloy or metallic compound was checked, and of magnetic compounds only two oxides, whose O vacancies were 0.3 and 0.9 eV too high."}, "notes": ["It is in a supercell of 63 atoms that repeats every 12.8 Å.", "In the compound the chemical potential of Te is at most its element's, and wherever it is lower, the vacancy costs less by as much.", "Only the neutral defect was calculated, though in a crystal with a gap a charged one may cost less.", "An element's sites are numbered in the order in which the structure lists them.", "The values leave out spin–orbit coupling.", "The remaining notes are on the crystal's structure and ground state.", "Without spin–orbit coupling, a narrow gap in r²SCAN+rVV10 of a compound of Sb, Te, Hg or Tl can be too wide as well as too narrow.", "With spin–orbit coupling a gap in r²SCAN+rVV10 is usually too narrow, so it needn't be nearer the real one than the gap without."], "structure": {"cell": {"a": 4.26, "c": 41.376}, "sites": [["Ge", "3a", 0, 0, 0], ["Sb", "6c", 0, 0, 0.4224], ["Te", "6c", 0, 0, 0.1302], ["Te", "6c", 0, 0, 0.2928]], "relaxed_in": "r²SCAN+rVV10", "starting_structure": "a calculated one from the Alexandria database"}, "values": {"formation_energy_with_its_atom_put_in_its_element_eV": 1.58, "element_as": "trigonal Te (space group P3_121)", "change_of_net_moment_muB": 0.0}, "ground_state": {"method": "r²SCAN+rVV10", "program": "dft", "energy_above_hull_meV_per_atom": 8, "magnetic_order": "none"}, "notes_on_the_results": {"notes": ["Of the sites that DFT relaxed, the cheapest is Te1. With no atom moved, it would take 1.78 eV in a run without spin, and perhaps less with spin.", "Relaxing moves the nearest atoms: 3 Sb by between 0.37 Å inwards and 0.11 Å outwards.", "The crystal's gap in r²SCAN+rVV10 is 0.33 eV, and the vacancy leaves no level deep in it, and no free electrons or holes. Its filled levels lie in the valence band or near it, so any electrons that it frees have gone there.", "A learned potential (PET-OMat) gave DFT its first guesses, and found no other low minimum by pushing the atoms around this vacancy. From the undistorted crystal, DFT reached the same energy. Also relaxed: Te2 from a pushed guess, 0.19 eV higher (its largest move is Sb's 0.63 Å and its tightest new contact is Sb–Sb at 3.16 Å); Te2 from its first guess, 0.23 eV higher (its largest move is Sb's 0.85 Å and its tightest new contact is Sb–Sb at 3.43 Å)."]}, "run_times": {"this_property": ["The learned potential PET-OMat, relaxations of a supercell with a vacancy (62 atoms, 2 defect positions): 40 s on 16 vCPUs (AMD EPYC).", "r²SCAN+rVV10 relaxation in a fixed cell, 6 runs (6 k-points): from 6.2 min (63 atoms, 5 steps) to 33 min (62 atoms, 17 steps) on 16 vCPUs, summing to 2.1 h.", "r²SCAN+rVV10 single point, 14 runs: from 67 s (62 atoms, 6 k-points) to 11 min (63 atoms, 3×3×3 k-mesh) on 16 vCPUs, summing to 72 min.", "r²SCAN+rVV10 single point, 2 runs (7 atoms): 11 s (243 k-points) and 12 s (54 k-points) on 4 vCPUs (AMD EPYC).", "Together these used 53 vCPU-hours.", "Its runs, timed or not, include those on the perfect crystal, but not any shared ones behind its element's energy."]}}